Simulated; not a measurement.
{"formula": "LiAg2F4", "space_group": "Fddd", "property": "orbital make-up of the electronic states", "method": {"name": "r²SCAN, with Löwdin's projections of the states", "program": "our DFT code", "known_error": "In our tests on 61 crystals, our DFT code and VASP agreed within 0.05 eV on a centre and 1 point on a share nine times in ten, but another choice of orbitals often changes a share by 10 to 60% of itself, and typically moves a centre by 0.1 eV, or by 0.3 for an early metal's d and 0.7 for a metal's p."}, "notes": ["Our DFT code projects the states on free atoms' orbitals, made orthogonal by Löwdin's method, and our own script averages over energy, so counts and shares are approximate.", "A shell's centre is the mean energy of the middle 80% of its filled states, over all its element's atoms, and its marks are the means around their 10% and 90% points. Its count includes its share of the bonds, so a formally empty shell has one too.", "What a shell has below the lowest energy that is counted, as in the 2s bands of N, O and F, is left out, so its count can be short.", "Energies are from the Fermi level, and states are counted down to −12 eV. A shell may have gaps between its marks, so its centre is a mean and needn't be a level. Weight in a distant band can pull a mark far out, and the centre too.", "Densities of states are of both spins, and are converged to about 5%, except beside narrow peaks and in dips. Those at the Fermi level are averaged over about 0.1 eV, so beside a steep edge they take in its tail.", "The rest of the states lies in shells that aren't named, such as most elements' outer s, or in no orbital, as between the atoms. Most metals' empty p shells aren't projected on, so their neighbours' counts and shares take in part of that weight.", "The remaining notes are on the crystal's structure and ground state.", "Without a U, r²SCAN can turn an insulating oxide or halide with moments into a metal.", "r²SCAN can give a metal moments that are too large, or that the real one lacks, and can choose the wrong order."], "caution": "The crystal's structure or ground state is in some doubt; see the notes after the results.", "structure": {"origin_choice": 2, "cell": {"a": 6.186, "b": 9.836, "c": 12.27}, "sites": [["Li", "8a", 0.125, 0.125, 0.125], ["Ag", "16f", 0.125, 0.4684, 0.125], ["F", "32h", 0.0476, 0.2597, 0.4528]], "relaxed_in": "r²SCAN", "starting_structure": "a calculated one from the Materials Project"}, "values": {"filled_shells": {"Ag 4d": {"electrons_per_atom": 9.6, "centre_eV": -2.21, "lower_mark_eV": -4.7, "upper_mark_eV": -0.9}, "F 2p": {"electrons_per_atom": 5.7, "centre_eV": -3.84, "lower_mark_eV": -5.2, "upper_mark_eV": -1.5}}, "states_at_the_fermi_level_per_eV_per_atom": 0.25, "mean_states_per_eV_per_atom_in_ranges_from_the_fermi_level": {"−1.5 to 0 eV": 0.65, "−0.3 to 0 eV": 0.33, "0 to 0.3 eV": 0.26, "0 to 1.5 eV": 0.095}, "shares_at_the_fermi_level_percent": {"Ag 4d": 66, "F 2p": 32, "the rest": 3}, "states_at_the_fermi_level_per_eV_per_atom_of_its_element": {"Ag 4d": 0.57, "F 2p": 0.14}}, "ground_state": {"method": "r²SCAN", "program": "our DFT code", "energy_above_hull_meV_per_atom": 42, "magnetic_order": "ferromagnetic", "kind_of_order_is_decided_in_this_method": false}, "notes_on_the_results": {"notes": ["Within 1.5 eV of the Fermi level the density of states, per eV and atom and averaged over about 0.1 eV, is highest (1.21) at −1.25 eV. It stays above half of that from −2.48 to −0.88 eV, which reaches beyond those 1.5 eV. Within 1.5 eV of the Fermi level it is lowest (0.000) at +1.45 eV.", "The remaining notes are on the crystal's structure and ground state.", "The magnetic order is undecided, since the lowest states are too close to rank with confidence.", "The gap depends on the order: in r²SCAN and on the same k-points, another state, with opposed spins and no net moment, has a gap of 0.32 eV."]}, "run_times": {"this_property": ["Our DFT code, r²SCAN single point with density of states (14 atoms, 8×8×8 k-mesh, 14×14×14 k-mesh for the density of states, spin-polarised): 37 s on 16 vCPUs (AMD EPYC)."]}}